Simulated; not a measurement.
{"formula": "Rb2Pb2Se2S", "space_group": "C2/m", "property": "spin–orbit splittings at the band edges", "method": {"name": "r²SCAN with spin–orbit coupling", "program": "dft", "known_error": "In our tests on 11 semiconductors with no atom heavier than tellurium, r²SCAN's split-off energies were typically 5% under the measured ones (in Carrier and Wei, arXiv:cond-mat/0403409), while its gaps are usually too narrow, and its spin splittings have had only one test against measurement (Sakano et al., arXiv:1205.3005)."}, "notes": ["The bands, and so the gap, were made self-consistent with spin–orbit coupling, with no atom moved.", "The crystal has an inversion, which with time reversal keeps every level twofold, so no band's spins are split.", "The ground state's gap with the coupling is from another run, whose band edges were sought in another way.", "Coordinates of k are in the reciprocal axes of the conventional cell.", "The remaining notes are on the crystal's structure and ground state.", "Without spin–orbit coupling, the gap in r²SCAN+rVV10 of a compound of Pb, Bi or Po can be far wider than the real one, as it is in PbTe and Bi₂Te₃.", "With spin–orbit coupling a gap in r²SCAN+rVV10 is usually too narrow, so it needn't be nearer the real one than the gap without."], "structure": {"cell": {"a": 15.063, "b": 4.63, "c": 8.047, "beta": 117.14}, "sites": [["Rb", "4i", 0.4622, 0, 0.2485], ["Pb", "4i", 0.2003, 0, 0.2679], ["Se", "4i", 0.1531, 0, 0.5633], ["S", "2a", 0, 0, 0]], "relaxed_in": "r²SCAN+rVV10", "starting_structure": "a calculated one from the Alexandria database"}, "values": {"r²SCAN_gap_without_the_coupling_eV": 1.18, "r²SCAN_gap_with_the_coupling_eV": 0.86, "valence_top_at": "near k = (0.99, 0.11, 0)", "conduction_bottom_at": "zone-boundary point k = (0, 0, 0.5)", "valence_spin_splitting_meV": 0, "valence_spin_splitting_coefficient_α_eV_Å": 0, "conduction_spin_splitting_meV": 0, "conduction_spin_splitting_coefficient_α_eV_Å": 0}, "ground_state": {"method": "r²SCAN+rVV10", "program": "dft", "energy_above_hull_meV_per_atom": 73, "magnetic_order": "none"}, "notes_on_the_results": {"notes": ["Without the coupling, neither edge is a threefold level that lies clear of the other bands, so no split-off energy is given."]}, "run_times": {"this_property": ["r²SCAN single point, 2 runs (7 atoms): 15 s (45 k-points) and 26 s (200 k-points) on 4 vCPUs (Intel Xeon).", "r²SCAN single point with band energies, 4 runs (7 atoms, 45 k-points): from 15 s (bands at 17 k-points) to 46 s (bands at 100 k-points) on 4 vCPUs (Intel Xeon), summing to 1.8 min.", "r²SCAN+SOC single point with band energies (7 atoms, 45 k-points, with a search for the band edges over many further k-points): 12 s on 16 vCPUs (Intel Xeon).", "Together these used 13 vCPU-minutes."]}}